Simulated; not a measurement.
{"formula": "Co", "space_group": "P6_3/mmc", "property": "optical response and colour of a metal", "method": {"name": "r²SCAN", "program": "dft", "known_error": "In our tests on 21 metals, its reflectance near 633 nm missed the measured one by 4 percentage points in the median, but by 19 to 28 in copper, TiN and AuAl₂, and in an earlier test by 38 in VN."}, "notes": ["The spectrum is that of independent particles, without local fields or spin–orbit coupling. The free electrons' damping isn't calculated, but taken as 0.1 eV. The transitions between bands are smeared by 0.1 eV, and their lifetimes, which would smooth peaks and dips, are left out.", "A reflectance is a flat surface's at normal incidence, and the colour is that of its mirror reflection in daylight. They and ε are means over polarisations. The film is free-standing and has that mean ε, and the sunlight is AM1.5G. The sphere is far smaller than the wavelength, and a value for a range is a mean over photon energy.", "These are the figures of the magnetic order that is given, and can change much with that order. The plasma energy and colour can be far off if the moments are false.", "The lowest plasmon is taken as the first energy at which ε₁ rises through zero with an ε₂ under 2, or under 5 if that zero is sharp. The strongest peak of energy loss can lie far higher. Over 8 eV ε₁ often grazes zero, so the plasmon can be many eV wide, and another zero could have counted. Its energy hasn't been tested against measurement.", "The remaining notes are on the crystal's structure and ground state.", "A crystal with this formula and space group has been made, but this one began from another, predicted structure, and needn't have the same arrangement of atoms.", "r²SCAN can give a metal moments that are too large, or that the real one lacks, and can choose the wrong order."], "values": {"unscreened_plasma_energy_of_free_electrons_eV": 7.02, "least_unscreened_plasma_energy_over_polarisations_eV": 6.82, "polarisation_of_plasmon_and_onset": "none, as they are those of the mean ε", "lowest_plasmon_eV": 9.95, "interband_onset_eV": null, "reflectance_percent": {"450 nm": 68, "550 nm": 67, "633 nm": 67, "650 nm": 66}, "permittivity_at_633_nm": {"ε1": -10, "ε2": 31}, "interband_ε2": {"0.5 eV": 44, "0.75 eV": 52, "1 eV": 29, "1.25 eV": 32, "1.5 eV": 31, "2 eV": 29, "3 eV": 14, "5 eV": 4.2}, "plasmonic_quality_−ε1/ε2_at_633_nm": 0.33, "colour_CIELAB": {"L*": 85, "a*": 0, "b*": 0, "C*": 0}, "sunlight_absorbed_by_an_opaque_piece_percent": 30, "daylight_through_a_10_nm_film_percent": 15, "width_of_hyperbolic_range_eV": 0.0, "absorption_of_a_small_sphere_in_water_um2_per_um3": {"400 to 700 nm": 11, "700 to 1350 nm": 3.9}, "mean_interband_ε2_from_800_to_2500_nm": 37}, "structure": {"cell": {"a": 2.472, "c": 8.072}, "sites": [["Co", "2a", 0, 0, 0], ["Co", "2c", "1/3", "2/3", 0.25]], "relaxed_in": "r²SCAN", "starting_structure": "a calculated one from the Alexandria database"}, "ground_state": {"method": "r²SCAN", "program": "dft", "energy_above_hull_meV_per_atom": 23, "magnetic_order": "ferromagnetic"}, "notes_on_the_results": {"notes": ["The free electrons' plasma energy is 7.02 eV (7.1 across c and 6.8 along c). The mean ε₁ first rises through zero at 6.62 eV, but with an ε₂ of 3.5 that is too damped to count as a plasmon. With such a loss a zero counts only if its width is under a fifth of its energy, and this one's width is 1.66 eV. The lowest zero that is sharp, or has little loss, is the plasmon at 9.95 eV.", "Up to 8 eV, the mean ε₂ of the transitions between bands has a local peak of 6.6 at 7.2 eV. It is already over 1 at 0.3 eV, the lowest energy that is looked at, so no onset is given. A clear window, in which it stays under 1 just above the plasmon, is looked for only where the plasmon lies under 5 eV.", "At 633 nm, depending on the polarisation, it reflects 68% across c and 63% along c, a contrast of 5 points.", "The absorption of a small sphere of it in water has no strong, clear peak between 0.5 and 5 eV, but rises to 119 μm² per μm³ by 5 eV. The sphere's plasmon needs ε₁ near −3.5 and a small ε₂.", "From 6.57 eV to 6.65 eV, ε₁ is negative for one polarisation and positive for another, and that is the widest of several such stretches. But to count as hyperbolic it has to be larger in size than ε₂ in both, and no such range is 0.05 eV wide. Within that stretch it comes nearest at 6.61 eV, where ε is −0.18 + 3.5i across c and 0.19 + 3.4i along c.", "The remaining notes are on the crystal's structure and ground state.", "The crystal lies 23 meV per atom above another structure of this formula, one from the Materials Project in space group Im-3m."]}, "run_times": {"this_property": ["r²SCAN single point with independent-particle optics (4 atoms, 6,561 k-points, 35 empty bands, spin-polarised): 33 min on 4 vCPUs (AMD EPYC)."]}}